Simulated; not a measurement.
{"series": "Selective deposition: Hf(OiPr)₄ [tetraisopropoxohafnium], after each inhibitor, on two surfaces. The first is bare Ru(0001), and the second is amorphous HfO₂ with 6.7 OH per nm²", "what_changes": "the inhibitor", "about": "These values are gathered from the members' own records, and the series may have further members that aren't given here. A pair of members is compared in the methods that have both. The methods disagree on it if two put it in opposite orders, each by more than any stated margin, and it's otherwise too close to tell if one is within that margin. Signs are counted likewise. A percentage is null where the mean size is within the margin. Agreement between methods doesn't show that they're right.", "quantities": [{"quantity": "the inhibitor's binding energy on the first clean surface less that on the second, in eV, which is negative where the first binds it more strongly", "methods_and_checks": ["Plane-wave PAW DFT, on periodic slabs. Learned potentials quenched any glass and proposed the poses and paths, and r²SCAN+rVV10 refined the lowest, so it gives the structures, bond lengths and charges. The other functionals' energies are single points on those structures, with hybrids only where the slab has a gap. A lower pose or path may exist, and only a few sorts of first reaction were searched. This method's transition states missed our check against measurements: r²SCAN+rVV10 put 18 of 19, mostly of small molecules on silicon and metals, lower against the gas than experiments do, and was off by 0.38 eV on average (76% of their mean size, or 3.7 decades in a rate at 250 °C), and rev-vdW-DF2 by 0.30 eV (59%). A second check judged r²SCAN+rVV10's mean errors by pass marks that we fixed beforehand. Its measurements are mostly of small molecules, and its desorptions mostly of weakly bound ones, near 200 K. The 55 free-energy barriers to desorption from metals were 22% off, mostly too high, which passes, but is no better than guessing one value for all (rev-vdW-DF2 was 30% off, mostly too low, and misses). Without Au and Ag r²SCAN+rVV10's error is 32%, which would miss. The 31 on bare oxides and graphite were 18% off, which passes (rev-vdW-DF2 was 29% off, and misses). The 20 prefactors of desorption were 1.5 decades off, mostly too high, which only just passes, but is no better than guessing one value for all. The 16 free-energy barriers to a first reaction on metals were 26% off, mostly too low, which misses (rev-vdW-DF2 was 26% off, mostly too low, and misses). The 14 free-energy barriers to a layer's decomposition on metals were 51% off, mostly too high, which misses, and is no better than guessing one value for all (rev-vdW-DF2 was 50% off, and misses). The worst was four times too high, in a perfect layer that left its fragments no free site, and 3 more layers gave no value. The 10 chances that a precursor reacts at a collision were 4.2 decades off, too high in 8, which misses, and is no better than guessing one value for all (rev-vdW-DF2 was 4.0 decades off, too high in 8, and misses). About half of those references are our estimates from the dose that saturates a face, whereas the calculation is for its best site. The 12 chances that H₂ or CH₄ reacts at a collision with a metal were 1.6 decades off, too high in 12, which passes (rev-vdW-DF2 was 1.0 decades off, too high in 10, and passes). The 43 full layers' densities were 27% off, which misses. On metals the outcome was right for 42 of 43 molecules that react on heating, and 18 of 27 that leave whole, which misses. Another 5 of its slowest cases hadn't ended. No rate was checked for a precursor of Mo, Ru or Hf, on a native oxide, or for any precursor on a layer. These are calculated steps on ideal slabs, and no forecast of whether or where a film grows, even where the methods agree. A rule that we built on such steps called 22 of 50 published cases of selective deposition rightly (44%), where always saying “no selectivity” gets 25."], "members": [{"member": "BuSH [butanethiol]", "r²SCAN+rVV10": -0.98, "rev-vdW-DF2": -0.82, "optB88-vdW": -0.54}, {"member": "SiMe₃(NMe₂) [(dimethylamino)trimethylsilane]", "r²SCAN+rVV10": -0.28, "rev-vdW-DF2": -0.22, "optB88-vdW": 0.03}, {"member": "aniline", "r²SCAN+rVV10": -2.08, "rev-vdW-DF2": -1.85, "optB88-vdW": -1.33}], "agreement": {"margin": 0.05, "all methods": {"on_each_member's_sign": {"agree": 2, "disagree": 0, "too_close_to_tell": 1}, "on_each_pair's_order": {"agree": 3, "disagree": 0}}, "rev-vdW-DF2 against r²SCAN+rVV10": {"on_each_member's_sign": {"agree": 3, "disagree": 0}, "on_each_pair's_order": {"agree": 3, "disagree": 0}, "mean_difference": 0.15, "mean_absolute_difference_as_percent_of_the_mean_size": 13.5, "mean_absolute_difference_in_changes_between_members_as_percent_of_their_mean_size": 9.4}, "optB88-vdW against r²SCAN+rVV10": {"on_each_member's_sign": {"agree": 2, "disagree": 0, "too_close_to_tell": 1}, "on_each_pair's_order": {"agree": 3, "disagree": 0}, "mean_difference": 0.5, "mean_absolute_difference_as_percent_of_the_mean_size": 44.9, "mean_absolute_difference_in_changes_between_members_as_percent_of_their_mean_size": 24.4}}}]}